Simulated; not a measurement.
{"material": "amorphous Si₆₃La₂₄Ca₁₃ oxide", "family": "silicate glasses and oxynitrides", "design": {"base": "Si", "second": "Ca", "second_percent": 13, "third": "La", "third_percent": 24, "fourth": null, "fourth_percent": 0, "nitrogen": 0}, "nominal_atomic_percent": {"Ca": 4.73, "La": 8.73, "O": 63.64, "Si": 22.91}, "method": "One cell of this glass, which learned potentials quenched from the melt and DFT then relaxed. One cell's values scatter about the glass's. Springs kept the hot anions from pairing. So fast a quench leaves more disorder than a real glass has, and the composition may really crystallise or unmix. VASP then calculated the cells in r²SCAN+rVV10 at one k-point, without spin. A cell counts as relaxed if no force is over 0.15 eV/Å. A learned potential proposes how the ions follow a strain or a field, and directions in which it slides are pinned. That can leave one cell's modulus a fifth too high. The moduli are Voigt's averages, an upper bound. Neighbours are counted within 1.32 times the cation's usual distance to its three nearest anions, and their means are over the cations. The mean bond length averages each kind of bond's median. The formation energy is from the elements' crystals and molecules, whose runs had their own cutoff and k-meshes, with no correction. ε∞ and the Born charges are plain r²SCAN's. The spectrum is VASP's r²SCAN+U, with a U of 3 eV on La's 4f shell, in Dudarev's form. It is of independent electrons on a 2×2×2 mesh, with the empty bands raised by HSE06's shift from r²SCAN+U's levels. Tauc's line is fitted where α is 30,000 to 200,000 per cm, and no gap is given where it ends well below the cells' lowest transitions. The index is at 633 nm, from ε∞ in a finite field, with that spectrum's dispersion.", "check_against_measurements": {"summary": "Against measurements on dense films and bulk glasses of oxides and oxynitrides, this method's mean error, and its root-mean-square error in a change, were: density 1% low and 5% (45 cases); Young's modulus 18% low and 21% (29 cases); index 1% high and 3% (34 cases); dielectric constant κ 3% low and 37% (76 cases); Tauc gap 13% low and 23% (31 cases, and 1 with no value). Over amorphous materials of all sorts, they were 1% high and 2% for 50 bond lengths, and 1% high and 13% for 53 coordination numbers. No formation energy or thermal conductivity was compared. Those cases had no U on La, so the Tauc gap and the index with it haven't been compared with measurements.", "properties": {"density": {"bar": "met", "least_change_taken_as_resolved": "12%"}, "Young's modulus": {"bar": "missed, with an error in a change of 21% (23% among films), against a bar of 11% and 64% for predicting no change", "least_change_taken_as_resolved": "26%"}, "refractive index": {"bar": "missed, with an error in a change of 4.1% among films, against a bar of 3.5% and 19% for predicting no change", "least_change_taken_as_resolved": "7%"}, "dielectric constant κ": {"bar": "missed, with an error in a change of 37% (45% among films), against a bar of 15% and 90% for predicting no change", "least_change_taken_as_resolved": "57%"}, "Tauc gap": {"bar": "missed, with an error in a change of 23%, against a bar of 9% and 39% for predicting no change", "least_change_taken_as_resolved": "26%"}, "mean bond length": {"bar": "missed, with an error in a change of 2.7% among films, against a bar of 2% and 22% for predicting no change", "least_change_taken_as_resolved": "4%"}, "mean coordination number": {"bar": "missed, with an error in a change of 13% (15% among films), against a bar of 10% and 69% for predicting no change", "least_change_taken_as_resolved": "17%"}}}, "atoms_in_the_cell": {"Ca": 5, "La": 8, "O": 63, "Si": 23}, "density_g_per_cm3": 3.478, "youngs_modulus_gpa": 77.914, "mean_coordination": 5.0, "mean_bond_length_angstrom": 2.04, "formation_energy_ev_per_atom": -3.241, "static_dielectric_constant": 8.182, "refractive_index": 1.664, "tauc_gap_ev": 6.096, "bulk_modulus_gpa": 60.611, "shear_modulus_gpa": 30.299, "electronic_dielectric_constant": 2.722, "hse06_gap_between_levels_at_gamma_ev": 5.34, "failures": [], "structure_from_the_learned_potential": {"cubic_cell_side_angstrom": 11.227, "positions_angstrom": {"Ca": [[2.504, 1.601, 8.436], [3.435, 8.097, 4.318], [3.959, 5.46, 2.442], [6.029, 0.365, 10.717], [10.108, 6.083, 9.566]], "La": [[3.434, 7.855, 10.69], [4.701, 5.602, 6.795], [2.654, 0.997, 0.739], [8.226, 3.352, 11.034], [7.211, 5.696, 3.928], [0.7, 0.315, 4.327], [4.543, 3.649, 10.359], [9.588, 8.859, 3.225]], "O": [[3.507, 10.597, 7.582], [7.529, 8.303, 7.53], [10.337, 10.135, 5.181], [6.587, 7.639, 10.851], [0.018, 2.601, 4.183], [0.701, 3.452, 7.985], [5.455, 1.304, 3.081], [6.276, 2.259, 0.77], [8.667, 0.977, 5.038], [10.373, 10.189, 9.874], [9.592, 3.924, 9.111], [6.089, 3.985, 2.826], [2.267, 9.753, 5.335], [0.782, 4.67, 1.355], [2.924, 0.631, 3.271], [1.269, 0.391, 6.86], [1.514, 8.881, 7.713], [0.02, 0.687, 0.463], [3.023, 4.431, 8.304], [7.707, 7.32, 2.175], [9.767, 2.363, 6.951], [0.339, 7.478, 5.74], [1.651, 0.07, 9.855], [9.587, 5.355, 0.394], [6.565, 9.573, 1.301], [0.773, 9.178, 2.805], [4.549, 7.807, 1.576], [4.896, 1.56, 7.471], [2.239, 6.901, 2.883], [3.971, 3.058, 1.654], [9.924, 4.731, 2.962], [5.052, 6.547, 9.125], [9.458, 2.4, 1.415], [9.204, 6.924, 4.657], [10.927, 6.969, 2.025], [9.548, 6.535, 7.205], [10.88, 4.973, 5.409], [8.614, 10.663, 7.106], [6.944, 1.91, 9.242], [1.576, 8.002, 0.503], [4.693, 9.93, 3.176], [6.457, 5.02, 10.896], [4.1, 1.421, 10.247], [10.004, 11.206, 2.634], [0.964, 5.191, 9.99], [8.682, 0.214, 0.258], [1.007, 6.228, 7.846], [4.756, 0.087, 5.316], [7.028, 5.974, 6.388], [3.115, 5.448, 0.205], [2.085, 3.064, 10.84], [4.188, 10.159, 0.496], [6.032, 10.428, 7.567], [8.773, 3.587, 4.847], [2.972, 7.118, 6.362], [7.135, 2.493, 6.558], [7.873, 9.684, 4.627], [8.835, 8.787, 0.302], [7.701, 10.075, 9.51], [4.953, 6.162, 4.446], [7.781, 6.243, 8.98], [5.657, 3.922, 8.169], [10.685, 1.516, 9.252]], "Si": [[2.051, 10.215, 6.847], [1.503, 7.472, 6.867], [8.932, 10.113, 10.584], [10.435, 2.826, 8.325], [1.494, 4.795, 8.468], [5.481, 2.663, 2.137], [4.968, 9.361, 1.675], [7.937, 6.751, 7.415], [9.831, 0.873, 1.347], [1.169, 7.799, 2.079], [4.825, 0.032, 6.91], [8.827, 10.633, 5.464], [10.576, 5.414, 1.651], [6.251, 2.466, 7.909], [7.496, 9.859, 7.889], [1.745, 4.559, 0.077], [0.106, 0.284, 10.087], [10.304, 6.461, 5.701], [7.395, 8.203, 0.904], [6.428, 6.3, 9.937], [8.573, 2.332, 5.868], [10.335, 3.874, 4.3], [4.408, 0.249, 3.735]]}}, "structure_relaxed_by_dft": {"cubic_cell_side_angstrom": 11.23, "positions_angstrom": {"Ca": [[2.512, 1.614, 8.425], [3.497, 8.103, 4.332], [3.887, 5.387, 2.525], [6.047, 0.384, 10.718], [10.117, 6.115, 9.56]], "La": [[3.468, 7.821, 10.739], [4.684, 5.581, 6.785], [2.665, 0.991, 0.727], [8.246, 3.356, 11.015], [7.209, 5.686, 3.927], [0.695, 0.288, 4.313], [4.544, 3.646, 10.373], [9.576, 8.859, 3.228]], "O": [[3.485, 10.624, 7.588], [7.616, 8.316, 7.503], [10.317, 10.123, 5.197], [6.564, 7.631, 10.866], [0.043, 2.608, 4.138], [0.696, 3.455, 7.984], [5.46, 1.297, 3.069], [6.28, 2.272, 0.75], [8.683, 0.988, 5.006], [10.368, 10.206, 9.867], [9.591, 3.962, 9.093], [6.076, 3.978, 2.834], [2.289, 9.753, 5.335], [0.777, 4.686, 1.365], [2.922, 0.63, 3.264], [1.259, 0.41, 6.835], [1.486, 8.902, 7.702], [0.001, 0.698, 0.466], [3.026, 4.412, 8.321], [7.731, 7.278, 2.162], [9.769, 2.375, 6.938], [0.348, 7.474, 5.734], [1.632, 0.118, 9.84], [9.6, 5.378, 0.372], [6.607, 9.556, 1.334], [0.756, 9.199, 2.831], [4.57, 7.817, 1.633], [4.93, 1.54, 7.501], [2.239, 6.918, 2.928], [3.964, 3.032, 1.646], [9.91, 4.74, 2.947], [5.057, 6.539, 9.119], [9.422, 2.398, 1.432], [9.207, 6.923, 4.657], [10.932, 6.983, 2.043], [9.567, 6.496, 7.197], [10.904, 4.97, 5.377], [8.568, 10.732, 7.096], [6.986, 1.908, 9.241], [1.599, 8.017, 0.542], [4.716, 9.939, 3.205], [6.465, 5.01, 10.883], [4.111, 1.419, 10.242], [9.995, 11.196, 2.637], [0.965, 5.202, 9.999], [8.67, 0.198, 0.262], [1.018, 6.233, 7.845], [4.742, 0.128, 5.328], [7.02, 5.976, 6.391], [3.117, 5.427, 0.235], [2.065, 3.056, 10.84], [4.235, 10.191, 0.53], [5.996, 10.352, 7.555], [8.783, 3.593, 4.831], [2.987, 7.142, 6.383], [7.139, 2.48, 6.544], [7.845, 9.698, 4.63], [8.84, 8.761, 0.271], [7.688, 10.074, 9.503], [4.937, 6.125, 4.466], [7.79, 6.259, 8.98], [5.671, 3.918, 8.182], [10.632, 1.541, 9.269]], "Si": [[2.037, 10.23, 6.842], [1.505, 7.488, 6.87], [8.926, 10.107, 10.576], [10.424, 2.844, 8.318], [1.492, 4.798, 8.474], [5.487, 2.653, 2.127], [5.004, 9.369, 1.705], [7.958, 6.747, 7.406], [9.811, 0.869, 1.355], [1.173, 7.816, 2.113], [4.821, 0.022, 6.922], [8.809, 10.651, 5.458], [10.57, 5.437, 1.647], [6.275, 2.463, 7.912], [7.493, 9.863, 7.877], [1.736, 4.553, 0.083], [0.082, 0.312, 10.087], [10.319, 6.452, 5.691], [7.408, 8.18, 0.902], [6.436, 6.299, 9.93], [8.579, 2.335, 5.851], [10.345, 3.873, 4.271], [4.41, 0.254, 3.742]]}}, "run_times": ["melt and quench on the learned potential PET-MAD-S 1.6 (with VASP's single points, to correct its pressure), 6 runs (96 to 102 atoms): 5,583 to 9,112 s each on 4 vCPUs (AMD EPYC).", "r²SCAN+rVV10 relaxation in VASP, 6 runs (96 to 102 atoms): 412 to 2,163 s each on 16 vCPUs (AMD EPYC, Intel Xeon).", "r²SCAN response to a field in VASP, 4 runs (96 to 102 atoms): 1,036 to 2,824 s each on 16 vCPUs (AMD EPYC, Intel Xeon).", "r²SCAN response to a field in VASP (again, by damped steps, as the Born charges had missed their sum rule) (99 atoms): 1,205 s on 16 vCPUs (Intel Xeon).", "r²SCAN+rVV10 force constants in VASP, 4 runs (96 to 102 atoms): 919 to 1,194 s each on 16 vCPUs (AMD EPYC, Intel Xeon).", "r²SCAN+rVV10 elastic constants in VASP, 6 runs (96 to 102 atoms): 614 to 2,864 s each on 16 vCPUs (AMD EPYC, Intel Xeon).", "HSE06 levels in VASP, 4 runs (96 to 102 atoms): 157 to 289 s each on 16 vCPUs (AMD EPYC, Intel Xeon).", "r²SCAN+U levels in VASP, 4 runs (96 to 102 atoms): 158 to 307 s each on 4 vCPUs (AMD EPYC, Intel Xeon).", "r²SCAN+U optical spectrum in VASP, 4 runs (96 to 102 atoms): 662 to 819 s each on 16 vCPUs (AMD EPYC)."]}